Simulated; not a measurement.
{"material": "amorphous Al₀.₈P₀.₂O₁.₇ on GaN", "family": "amorphous insulators on GaN and silicon carbide", "design": {"channel": "GaN", "host": "Al", "guest": "P", "share": 0.2, "nitrogen": 0}, "what": "one periodic stack of amorphous Al₀.₈P₀.₂O₁.₇ and GaN(0001), with two interfaces", "formula": "Al37Ga120H18N120O87P9", "method": "Quenched from the melt with the learned potential PET-MAD, and partly relaxed in r²SCAN with the channel's inner planes held. The barriers use this stack's line-up, HSE06 edges for the channel, and dielectric-dependent PBE0 edges for the vibrating glass. The channel is two mirrored halves, whose backs are capped with hydrogen and face each other across a gap.", "check_against_measurements": {"summary": "Barriers for holes were compared with 18 photoemission values from three groups, mostly of simple oxides on GaN. A change of insulator within one group's values was 0.63 eV off, against 1.03 eV for predicting no change, but among the metal oxides alone it was hardly better than predicting no change. Barriers for electrons failed the same check (1.6 eV off, no better than no change), and oxynitrides, the interface's own dipole and the other properties are unchecked.", "properties": {"barrier for holes": {"bar": "missed, with an error in a change of 0.63 eV, where 0.5 was allowed and predicting no change gives 1.03", "least_change_taken_as_resolved": "0.65 eV"}}, "failed": {"barrier for electrons": "an error in a change of 1.63 eV, against a bar of 0.50 and 1.60 for predicting no change"}}, "known_limit": "Against 12 measured cases on GaN and SiC, ten of this method's conduction edges were within about 0.8 eV, as often high as low. MgO's was about 3 eV too low, and that of an oxide of Al and Ti 1.5 eV too high. So a change in the barrier for electrons between insulators was no better than predicting none.", "caveats": ["By our own rule, a cell is partly crystallised if its cations' strongest Bragg peak is over half a perfect crystal's. Glassy ones have 0.15 to 0.4 of it, and some lie between.", "The hybrid's gaps of these glasses can miss those of real films by about 2 eV either way. Silica's is 9.9 eV against a measured 8.9 (Afanas'ev and Stesmans, 2000), and MgO's barriers on GaN are 2.3 eV for holes and 0.1 for electrons, against a measured 1.2 and 2.8 (Supardan and colleagues, 2019)."], "against_photoemission": "This very pair wasn't compared. In the check's Al₂O₃ on GaN, the insulator's conduction edge over the channel's valence edge is 0.13 eV above the median of 3 series of measurements (whose values span 0.8 eV), and the barrier for holes is within 0.1 eV of the median of 2 series of measurements (whose values span 0.8 eV). This design may miss by another amount.", "quench_ps": 13.8, "partly_crystallised": false, "strongest_bragg_peak_of_the_cations": 0.271, "barriers_ev": {"electrons": 3.073, "holes": 1.889}, "r2scan_gap_at_one_k_point_ev": 1.927, "largest_force_left_ev_angstrom": 0.083, "structure_from_learned_potential": {"lattice_angstrom": [[9.567, 5.524, 0.0], [-9.567, 5.524, 0.0], [0.0, 0.0, 45.346]], "sites_fractional": [["Ga", 0.9997, 0.5042, 0.6186], ["Ga", 0.1665, 0.8343, 0.6194], ["Ga", 0.0025, 0.0072, 0.6193], ["Ga", 0.168, 0.3357, 0.6191], ["Ga", 0.3294, 0.6657, 0.6204], ["Ga", 0.3399, 0.1678, 0.6182], ["Ga", 0.5013, 0.495, 0.6173], ["Ga", 0.6671, 0.8317, 0.6163], ["Ga", 0.4994, 0.9954, 0.6205], ["Ga", 0.6703, 0.3303, 0.6166], ["Ga", 0.8306, 0.6679, 0.6156], ["Ga", 0.8329, 0.1658, 0.6174], ["N", 0.1657, 0.6688, 0.6045], ["N", 0.3348, 0.998, 0.6052], ["N", 0.1723, 0.1694, 0.605], ["N", 0.336, 0.5022, 0.6052], ["N", 0.4974, 0.83, 0.6053], ["N", 0.5036, 0.3308, 0.6034], ["N", 0.6627, 0.6642, 0.6026], ["N", 0.8346, 0.0011, 0.6035], ["N", 0.6636, 0.1604, 0.6042], ["N", 0.8329, 0.4996, 0.6035], ["N", 0.0016, 0.8384, 0.6054], ["N", 0.9991, 0.3358, 0.6053], ["Ga", 0.1668, 0.6672, 0.5616], ["Ga", 0.3339, 0.9995, 0.5619], ["Ga", 0.1675, 0.1671, 0.5618], ["Ga", 0.3338, 0.5009, 0.5619], ["Ga", 0.4989, 0.8327, 0.5619], ["Ga", 0.5003, 0.333, 0.5608], ["Ga", 0.6656, 0.6661, 0.5604], ["Ga", 0.8338, 0.0001, 0.561], ["Ga", 0.6656, 0.1649, 0.5612], ["Ga", 0.8336, 0.4997, 0.5608], ["Ga", 0.0011, 0.8348, 0.5617], ["Ga", 0.0002, 0.334, 0.5617], ["N", 0.0, 0.5, 0.5474], ["N", 0.1667, 0.8333, 0.5474], ["N", 0.0, 0.0, 0.5474], ["N", 0.1667, 0.3333, 0.5474], ["N", 0.3333, 0.6667, 0.5474], ["N", 0.3333, 0.1667, 0.5474], ["N", 0.5, 0.5, 0.5474], ["N", 0.6667, 0.8333, 0.5474], ["N", 0.5, 0.0, 0.5474], ["N", 0.6667, 0.3333, 0.5474], ["N", 0.8333, 0.6667, 0.5474], ["N", 0.8333, 0.1667, 0.5474], ["Ga", 0.0, 0.5, 0.5042], ["Ga", 0.1667, 0.8333, 0.5042], ["Ga", 0.0, 0.0, 0.5042], ["Ga", 0.1667, 0.3333, 0.5042], ["Ga", 0.3333, 0.6667, 0.5042], ["Ga", 0.3333, 0.1667, 0.5042], ["Ga", 0.5, 0.5, 0.5042], ["Ga", 0.6667, 0.8333, 0.5042], ["Ga", 0.5, 0.0, 0.5042], ["Ga", 0.6667, 0.3333, 0.5042], ["Ga", 0.8333, 0.6667, 0.5042], ["Ga", 0.8333, 0.1667, 0.5042], ["N", 0.1667, 0.6667, 0.4901], ["N", 0.3333, 1.0, 0.4901], ["N", 0.1667, 0.1667, 0.4901], ["N", 0.3333, 0.5, 0.4901], ["N", 0.5, 0.8333, 0.4901], ["N", 0.5, 0.3333, 0.4901], ["N", 0.6667, 0.6667, 0.4901], ["N", 0.8333, 1.0, 0.4901], ["N", 0.6667, 0.1667, 0.4901], ["N", 0.8333, 0.5, 0.4901], ["N", 0.0, 0.8333, 0.4901], ["N", 1.0, 0.3333, 0.4901], ["Ga", 0.1667, 0.6667, 0.4469], ["Ga", 0.3333, 1.0, 0.4469], ["Ga", 0.1667, 0.1667, 0.4469], ["Ga", 0.3333, 0.5, 0.4469], ["Ga", 0.5, 0.8333, 0.4469], ["Ga", 0.5, 0.3333, 0.4469], ["Ga", 0.6667, 0.6667, 0.4469], ["Ga", 0.8333, 1.0, 0.4469], ["Ga", 0.6667, 0.1667, 0.4469], ["Ga", 0.8333, 0.5, 0.4469], ["Ga", 0.0, 0.8333, 0.4469], ["Ga", 1.0, 0.3333, 0.4469], ["N", 0.0, 0.5, 0.4328], ["N", 0.1667, 0.8333, 0.4328], ["N", 0.0, 0.0, 0.4328], ["N", 0.1667, 0.3333, 0.4328], ["N", 0.3333, 0.6667, 0.4328], ["N", 0.3333, 0.1667, 0.4328], ["N", 0.5, 0.5, 0.4328], ["N", 0.6667, 0.8333, 0.4328], ["N", 0.5, 0.0, 0.4328], ["N", 0.6667, 0.3333, 0.4328], ["N", 0.8333, 0.6667, 0.4328], ["N", 0.8333, 0.1667, 0.4328], ["Ga", 0.0, 0.5, 0.3896], ["Ga", 0.1667, 0.8333, 0.3896], ["Ga", 0.0, 0.0, 0.3896], ["Ga", 0.1667, 0.3333, 0.3896], ["Ga", 0.3333, 0.6667, 0.3896], ["Ga", 0.3333, 0.1667, 0.3896], ["Ga", 0.5, 0.5, 0.3896], ["Ga", 0.6667, 0.8333, 0.3896], ["Ga", 0.5, 0.0, 0.3896], ["Ga", 0.6667, 0.3333, 0.3896], ["Ga", 0.8333, 0.6667, 0.3896], ["Ga", 0.8333, 0.1667, 0.3896], ["N", 0.1667, 0.6667, 0.3755], ["N", 0.3333, 1.0, 0.3755], ["N", 0.1667, 0.1667, 0.3755], ["N", 0.3333, 0.5, 0.3755], ["N", 0.5, 0.8333, 0.3755], ["N", 0.5, 0.3333, 0.3755], ["N", 0.6667, 0.6667, 0.3755], ["N", 0.8333, 1.0, 0.3755], ["N", 0.6667, 0.1667, 0.3755], ["N", 0.8333, 0.5, 0.3755], ["N", 0.0, 0.8333, 0.3755], ["N", 1.0, 0.3333, 0.3755], ["H", 0.3333, 1.0, 0.353], ["H", 0.1667, 0.1667, 0.353], ["H", 0.3333, 0.5, 0.353], ["H", 0.5, 0.8333, 0.353], ["H", 0.6667, 0.6667, 0.353], ["H", 0.6667, 0.1667, 0.353], ["H", 0.8333, 0.5, 0.353], ["H", 0.0, 0.8333, 0.353], ["H", 1.0, 0.3333, 0.353], ["Ga", 0.9867, 0.4918, 0.0025], ["Ga", 0.1692, 0.8331, 0.0003], ["Ga", 0.0008, 0.9989, 0.0008], ["Ga", 0.1669, 0.3281, 0.0008], ["Ga", 0.3321, 0.6609, 0.0001], ["Ga", 0.3375, 0.1686, 0.9987], ["Ga", 0.5107, 0.4917, 0.0013], ["Ga", 0.6664, 0.8378, 0.0054], ["Ga", 0.5027, 0.0134, 0.9953], ["Ga", 0.6743, 0.35, 0.0009], ["Ga", 0.8234, 0.6674, 0.9961], ["Ga", 0.8368, 0.1801, 0.9977], ["N", 0.1646, 0.6613, 0.0129], ["N", 0.3357, 0.9996, 0.0132], ["N", 0.1687, 0.1632, 0.0144], ["N", 0.3384, 0.4954, 0.0127], ["N", 0.4974, 0.8395, 0.0111], ["N", 0.4963, 0.3247, 0.0175], ["N", 0.6638, 0.6713, 0.0149], ["N", 0.8336, 0.0043, 0.014], ["N", 0.6678, 0.1727, 0.0121], ["N", 0.8372, 0.5147, 0.0165], ["N", 0.9983, 0.8303, 0.0121], ["N", 0.0045, 0.3336, 0.0153], ["Ga", 0.1658, 0.6659, 0.0569], ["Ga", 0.3347, 0.0013, 0.0564], ["Ga", 0.1681, 0.1663, 0.0571], ["Ga", 0.3342, 0.4985, 0.0567], ["Ga", 0.4986, 0.8351, 0.0568], ["Ga", 0.4992, 0.3317, 0.0586], ["Ga", 0.6672, 0.666, 0.0578], ["Ga", 0.8348, 0.002, 0.0575], ["Ga", 0.6667, 0.1675, 0.0561], ["Ga", 0.8332, 0.5021, 0.0581], ["Ga", 0.9989, 0.8317, 0.0562], ["Ga", 0.0003, 0.3327, 0.0577], ["N", 0.0, 0.5, 0.0714], ["N", 0.1667, 0.8333, 0.0714], ["N", 0.0, 0.0, 0.0714], ["N", 0.1667, 0.3333, 0.0714], ["N", 0.3333, 0.6667, 0.0714], ["N", 0.3333, 0.1667, 0.0714], ["N", 0.5, 0.5, 0.0714], ["N", 0.6667, 0.8333, 0.0714], ["N", 0.5, 0.0, 0.0714], ["N", 0.6667, 0.3333, 0.0714], ["N", 0.8333, 0.6667, 0.0714], ["N", 0.8333, 0.1667, 0.0714], ["Ga", 0.0, 0.5, 0.1145], ["Ga", 0.1667, 0.8333, 0.1145], ["Ga", 0.0, 0.0, 0.1145], ["Ga", 0.1667, 0.3333, 0.1145], ["Ga", 0.3333, 0.6667, 0.1145], ["Ga", 0.3333, 0.1667, 0.1145], ["Ga", 0.5, 0.5, 0.1145], ["Ga", 0.6667, 0.8333, 0.1145], ["Ga", 0.5, 0.0, 0.1145], ["Ga", 0.6667, 0.3333, 0.1145], ["Ga", 0.8333, 0.6667, 0.1145], ["Ga", 0.8333, 0.1667, 0.1145], ["N", 0.1667, 0.6667, 0.1287], ["N", 0.3333, 1.0, 0.1287], ["N", 0.1667, 0.1667, 0.1287], ["N", 0.3333, 0.5, 0.1287], ["N", 0.5, 0.8333, 0.1287], ["N", 0.5, 0.3333, 0.1287], ["N", 0.6667, 0.6667, 0.1287], ["N", 0.8333, 1.0, 0.1287], ["N", 0.6667, 0.1667, 0.1287], ["N", 0.8333, 0.5, 0.1287], ["N", 0.0, 0.8333, 0.1287], ["N", 1.0, 0.3333, 0.1287], ["Ga", 0.1667, 0.6667, 0.1718], ["Ga", 0.3333, 1.0, 0.1718], ["Ga", 0.1667, 0.1667, 0.1718], ["Ga", 0.3333, 0.5, 0.1718], ["Ga", 0.5, 0.8333, 0.1718], ["Ga", 0.5, 0.3333, 0.1718], ["Ga", 0.6667, 0.6667, 0.1718], ["Ga", 0.8333, 1.0, 0.1718], ["Ga", 0.6667, 0.1667, 0.1718], ["Ga", 0.8333, 0.5, 0.1718], ["Ga", 0.0, 0.8333, 0.1718], ["Ga", 1.0, 0.3333, 0.1718], ["N", 0.0, 0.5, 0.1859], ["N", 0.1667, 0.8333, 0.1859], ["N", 0.0, 0.0, 0.1859], ["N", 0.1667, 0.3333, 0.1859], ["N", 0.3333, 0.6667, 0.1859], ["N", 0.3333, 0.1667, 0.1859], ["N", 0.5, 0.5, 0.1859], ["N", 0.6667, 0.8333, 0.1859], ["N", 0.5, 0.0, 0.1859], ["N", 0.6667, 0.3333, 0.1859], ["N", 0.8333, 0.6667, 0.1859], ["N", 0.8333, 0.1667, 0.1859], ["Ga", 0.0, 0.5, 0.2291], ["Ga", 0.1667, 0.8333, 0.2291], ["Ga", 0.0, 0.0, 0.2291], ["Ga", 0.1667, 0.3333, 0.2291], ["Ga", 0.3333, 0.6667, 0.2291], ["Ga", 0.3333, 0.1667, 0.2291], ["Ga", 0.5, 0.5, 0.2291], ["Ga", 0.6667, 0.8333, 0.2291], ["Ga", 0.5, 0.0, 0.2291], ["Ga", 0.6667, 0.3333, 0.2291], ["Ga", 0.8333, 0.6667, 0.2291], ["Ga", 0.8333, 0.1667, 0.2291], ["N", 0.1667, 0.6667, 0.2432], ["N", 0.3333, 1.0, 0.2432], ["N", 0.1667, 0.1667, 0.2432], ["N", 0.3333, 0.5, 0.2432], ["N", 0.5, 0.8333, 0.2432], ["N", 0.5, 0.3333, 0.2432], ["N", 0.6667, 0.6667, 0.2432], ["N", 0.8333, 1.0, 0.2432], ["N", 0.6667, 0.1667, 0.2432], ["N", 0.8333, 0.5, 0.2432], ["N", 0.0, 0.8333, 0.2432], ["N", 1.0, 0.3333, 0.2432], ["H", 0.3333, 1.0, 0.2657], ["H", 0.1667, 0.1667, 0.2657], ["H", 0.3333, 0.5, 0.2657], ["H", 0.5, 0.8333, 0.2657], ["H", 0.6667, 0.6667, 0.2657], ["H", 0.6667, 0.1667, 0.2657], ["H", 0.8333, 0.5, 0.2657], ["H", 0.0, 0.8333, 0.2657], ["H", 1.0, 0.3333, 0.2657], ["Al", 0.7057, 0.2198, 0.7769], ["Al", 0.5935, 0.6026, 0.7761], ["Al", 0.846, 0.0425, 0.8935], ["O", 0.4062, 0.4855, 0.8491], ["O", 0.7612, 0.9805, 0.7082], ["O", 0.8866, 0.3052, 0.711], ["O", 0.5039, 0.4767, 0.7491], ["O", 0.6909, 0.3471, 0.7567], ["O", 0.6437, 0.7761, 0.756], ["O", 0.9461, 0.2952, 0.8704], ["O", 0.1224, 0.2825, 0.9608], ["O", 0.4934, 0.9593, 0.6612], ["O", 0.6083, 0.4891, 0.8043], ["Al", 0.539, 0.3349, 0.6763], ["Al", 0.9653, 0.9215, 0.7861], ["Al", 0.4864, 0.1929, 0.9343], ["Al", 0.8083, 0.8537, 0.8516], ["O", 0.5313, 0.6842, 0.8025], ["O", 0.9849, 0.5276, 0.7584], ["O", 0.129, 0.7544, 0.8412], ["P", 0.0982, 0.8745, 0.8404], ["O", 0.1696, 0.5636, 0.7069], ["Al", 0.6237, 0.7996, 0.7178], ["O", 0.3704, 0.7247, 0.8497], ["Al", 0.7258, 0.4576, 0.891], ["O", 0.0021, 0.6263, 0.9512], ["O", 0.0318, 0.2757, 0.8103], ["O", 0.4997, 0.6428, 0.6944], ["Al", 0.4995, 0.6636, 0.8407], ["O", 0.6293, 0.8302, 0.8556], ["O", 0.3808, 0.6181, 0.9073], ["O", 0.6455, 0.4713, 0.9757], ["O", 0.7959, 0.7171, 0.957], ["O", 0.6789, 0.3116, 0.658], ["Al", 0.9368, 0.4542, 0.9391], ["Al", 0.8253, 0.9942, 0.6725], ["P", 0.4915, 0.9744, 0.6955], ["O", 0.9973, 0.0524, 0.6588], ["O", 0.8398, 0.3545, 0.7982], ["O", 0.2133, 0.8561, 0.9598], ["O", 0.7042, 0.4412, 0.8528], ["Al", 0.6612, 0.8593, 0.7905], ["O", 0.5536, 0.8134, 0.9419], ["O", 0.9937, 0.1464, 0.9152], ["O", 0.8909, 0.0482, 0.8556], ["O", 0.3777, 0.1699, 0.6587], ["Al", 0.5557, 0.9301, 0.8677], ["O", 0.0419, 0.8327, 0.9204], ["O", 0.7003, 0.8301, 0.6561], ["O", 0.273, 0.3763, 0.7054], ["O", 0.7578, 0.7436, 0.7063], ["Al", 0.2435, 0.7136, 0.8227], ["Al", 0.134, 0.2137, 0.6855], ["O", 0.4975, 0.8606, 0.7125], ["O", 0.7536, 0.1081, 0.7608], ["O", 0.1664, 0.5631, 0.8046], ["O", 0.1796, 0.8453, 0.6609], ["O", 0.7542, 0.6126, 0.907], ["O", 0.8078, 0.141, 0.6583], ["O", 0.5337, 0.1296, 0.7931], ["O", 0.8126, 0.8703, 0.8068], ["O", 0.0043, 0.0824, 0.7717], ["Al", 0.6316, 0.4316, 0.7341], ["O", 0.2824, 0.6473, 0.6599], ["O", 0.3537, 0.9654, 0.7047], ["O", 0.0037, 0.0181, 0.9596], ["O", 0.772, 0.6028, 0.7547], ["O", 0.8857, 0.4534, 0.8989], ["O", 0.9891, 0.6826, 0.7036], ["Al", 0.5501, 0.9595, 0.9249], ["Al", 0.037, 0.4487, 0.7318], ["P", 0.4907, 0.9992, 0.8108], ["O", 0.533, 0.063, 0.9528], ["O", 0.6846, 0.0401, 0.8969], ["Al", 0.0887, 0.0692, 0.7368], ["O", 0.4466, 0.1243, 0.8995], ["P", 0.0131, 0.4271, 0.8888], ["O", 0.3206, 0.6278, 0.9597], ["O", 0.8567, 0.6018, 0.8117], ["O", 0.2374, 0.2134, 0.7539], ["O", 0.8592, 0.372, 0.9711], ["O", 0.7097, 0.4738, 0.6984], ["O", 0.1836, 0.7203, 0.9127], ["O", 0.9948, 0.8821, 0.7479], ["O", 0.0808, 0.3583, 0.7585], ["O", 0.6112, 0.1227, 0.7027], ["O", 0.4097, 0.263, 0.847], ["Al", 0.0166, 0.2179, 0.8457], ["O", 0.6208, 0.3695, 0.9225], ["O", 0.0933, 0.9191, 0.8082], ["Al", 0.8864, 0.7296, 0.7278], ["P", 0.1148, 0.7641, 0.9354], ["O", 0.2894, 0.3204, 0.8063], ["Al", 0.3058, 0.536, 0.6878], ["Al", 0.1419, 0.6723, 0.6802], ["O", 0.4311, 0.871, 0.896], ["Al", 0.6549, 0.541, 0.9408], ["O", 0.8044, 0.6567, 0.6552], ["Al", 0.8655, 0.7851, 0.9212], ["Al", 0.8631, 0.5706, 0.678], ["Al", 0.8334, 0.4986, 0.7773], ["Al", 0.0226, 0.4174, 0.7915], ["O", 0.35, 0.8768, 0.8028], ["O", 0.6988, 0.6593, 0.8454], ["O", 0.8562, 0.1321, 0.9589], ["O", 0.38, 0.2042, 0.9602], ["Al", 0.8566, 0.1382, 0.7303], ["O", 0.2173, 0.9959, 0.8568], ["O", 0.4939, 0.0344, 0.8453], ["P", 0.44, 0.6556, 0.9384], ["O", 0.0113, 0.1528, 0.7152], ["O", 0.0528, 0.4137, 0.9205], ["P", 0.3227, 0.3327, 0.8392], ["P", 0.998, 0.1482, 0.9488], ["Al", 0.2636, 0.0148, 0.6808], ["Al", 0.2938, 0.6953, 0.8877], ["O", 0.5059, 0.5658, 0.9466], ["O", 0.176, 0.0807, 0.7007], ["Al", 0.7587, 0.2377, 0.6822], ["O", 0.534, 0.4791, 0.6571], ["O", 0.6078, 0.9639, 0.809], ["Al", 0.6528, 0.6559, 0.6745], ["O", 0.1333, 0.5429, 0.8725], ["O", 0.8153, 0.8736, 0.8976], ["O", 0.175, 0.3478, 0.6586], ["O", 0.477, 0.2958, 0.7128], ["O", 0.9607, 0.8343, 0.8552], ["Al", 0.3621, 0.3367, 0.7314], ["P", 0.7196, 0.549, 0.8289], ["Al", 0.1379, 0.256, 0.7815], ["O", 0.9871, 0.54, 0.6588], ["O", 0.1851, 0.2602, 0.857], ["Al", 0.3891, 0.1125, 0.8647]]}, "structure_after_r2scan": {"lattice_angstrom": [[9.567, 5.524, 0.0], [-9.567, 5.524, 0.0], [0.0, 0.0, 45.346]], "sites_fractional": [["Ga", 0.0003, 0.505, 0.6189], ["Ga", 0.1678, 0.8355, 0.6198], ["Ga", 0.0022, 0.0065, 0.6199], ["Ga", 0.166, 0.3331, 0.6191], ["Ga", 0.3291, 0.6646, 0.6209], ["Ga", 0.3405, 0.1686, 0.6184], ["Ga", 0.5017, 0.4962, 0.6177], ["Ga", 0.6672, 0.8321, 0.6165], ["Ga", 0.4998, 0.9954, 0.621], ["Ga", 0.6708, 0.3308, 0.6169], ["Ga", 0.8311, 0.6684, 0.6159], ["Ga", 0.8335, 0.1665, 0.6176], ["N", 0.1667, 0.6695, 0.6048], ["N", 0.3361, 0.9988, 0.6054], ["N", 0.172, 0.1677, 0.605], ["N", 0.3352, 0.5011, 0.6056], ["N", 0.4973, 0.83, 0.6056], ["N", 0.5044, 0.3322, 0.6037], ["N", 0.6633, 0.6649, 0.6028], ["N", 0.8349, 0.0015, 0.6037], ["N", 0.6636, 0.1607, 0.6045], ["N", 0.8335, 0.5004, 0.6037], ["N", 0.0023, 0.8382, 0.6055], ["N", 0.9986, 0.3366, 0.6051], ["Ga", 0.1669, 0.6673, 0.5619], ["Ga", 0.334, 0.9996, 0.5621], ["Ga", 0.1674, 0.1667, 0.5619], ["Ga", 0.3337, 0.5008, 0.5622], ["Ga", 0.4988, 0.8328, 0.5622], ["Ga", 0.5004, 0.3331, 0.561], ["Ga", 0.6657, 0.6662, 0.5606], ["Ga", 0.8341, 0.0004, 0.5612], ["Ga", 0.6655, 0.1649, 0.5615], ["Ga", 0.8337, 0.4998, 0.561], ["Ga", 0.0013, 0.8351, 0.562], ["Ga", 0.9999, 0.3342, 0.5618], ["N", 0.0, 0.5, 0.5474], ["N", 0.1667, 0.8333, 0.5474], ["N", 0.0, 0.0, 0.5474], ["N", 0.1667, 0.3333, 0.5474], ["N", 0.3333, 0.6667, 0.5474], ["N", 0.3333, 0.1667, 0.5474], ["N", 0.5, 0.5, 0.5474], ["N", 0.6667, 0.8333, 0.5474], ["N", 0.5, 0.0, 0.5474], ["N", 0.6667, 0.3333, 0.5474], ["N", 0.8333, 0.6667, 0.5474], ["N", 0.8333, 0.1667, 0.5474], ["Ga", 0.0, 0.5, 0.5042], ["Ga", 0.1667, 0.8333, 0.5042], ["Ga", 0.0, 0.0, 0.5042], ["Ga", 0.1667, 0.3333, 0.5042], ["Ga", 0.3333, 0.6667, 0.5042], ["Ga", 0.3333, 0.1667, 0.5042], ["Ga", 0.5, 0.5, 0.5042], ["Ga", 0.6667, 0.8333, 0.5042], ["Ga", 0.5, 0.0, 0.5042], ["Ga", 0.6667, 0.3333, 0.5042], ["Ga", 0.8333, 0.6667, 0.5042], ["Ga", 0.8333, 0.1667, 0.5042], ["N", 0.1667, 0.6667, 0.4901], ["N", 0.3333, 1.0, 0.4901], ["N", 0.1667, 0.1667, 0.4901], ["N", 0.3333, 0.5, 0.4901], ["N", 0.5, 0.8333, 0.4901], ["N", 0.5, 0.3333, 0.4901], ["N", 0.6667, 0.6667, 0.4901], ["N", 0.8333, 1.0, 0.4901], ["N", 0.6667, 0.1667, 0.4901], ["N", 0.8333, 0.5, 0.4901], ["N", 0.0, 0.8333, 0.4901], ["N", 1.0, 0.3333, 0.4901], ["Ga", 0.1667, 0.6667, 0.4469], ["Ga", 0.3333, 1.0, 0.4469], ["Ga", 0.1667, 0.1667, 0.4469], ["Ga", 0.3333, 0.5, 0.4469], ["Ga", 0.5, 0.8333, 0.4469], ["Ga", 0.5, 0.3333, 0.4469], ["Ga", 0.6667, 0.6667, 0.4469], ["Ga", 0.8333, 1.0, 0.4469], ["Ga", 0.6667, 0.1667, 0.4469], ["Ga", 0.8333, 0.5, 0.4469], ["Ga", 0.0, 0.8333, 0.4469], ["Ga", 1.0, 0.3333, 0.4469], ["N", 0.0, 0.5, 0.4328], ["N", 0.1667, 0.8333, 0.4328], ["N", 0.0, 0.0, 0.4328], ["N", 0.1667, 0.3333, 0.4328], ["N", 0.3333, 0.6667, 0.4328], ["N", 0.3333, 0.1667, 0.4328], ["N", 0.5, 0.5, 0.4328], ["N", 0.6667, 0.8333, 0.4328], ["N", 0.5, 0.0, 0.4328], ["N", 0.6667, 0.3333, 0.4328], ["N", 0.8333, 0.6667, 0.4328], ["N", 0.8333, 0.1667, 0.4328], ["Ga", 0.0, 0.5, 0.3896], ["Ga", 0.1667, 0.8333, 0.3896], ["Ga", 0.0, 0.0, 0.3896], ["Ga", 0.1667, 0.3333, 0.3896], ["Ga", 0.3333, 0.6667, 0.3896], ["Ga", 0.3333, 0.1667, 0.3896], ["Ga", 0.5, 0.5, 0.3896], ["Ga", 0.6667, 0.8333, 0.3896], ["Ga", 0.5, 0.0, 0.3896], ["Ga", 0.6667, 0.3333, 0.3896], ["Ga", 0.8333, 0.6667, 0.3896], ["Ga", 0.8333, 0.1667, 0.3896], ["N", 0.1667, 0.6667, 0.3755], ["N", 0.3333, 1.0, 0.3755], ["N", 0.1667, 0.1667, 0.3755], ["N", 0.3333, 0.5, 0.3755], ["N", 0.5, 0.8333, 0.3755], ["N", 0.5, 0.3333, 0.3755], ["N", 0.6667, 0.6667, 0.3755], ["N", 0.8333, 1.0, 0.3755], ["N", 0.6667, 0.1667, 0.3755], ["N", 0.8333, 0.5, 0.3755], ["N", 0.0, 0.8333, 0.3755], ["N", 1.0, 0.3333, 0.3755], ["H", 0.3333, 1.0, 0.353], ["H", 0.1667, 0.1667, 0.353], ["H", 0.3333, 0.5, 0.353], ["H", 0.5, 0.8333, 0.353], ["H", 0.6667, 0.6667, 0.353], ["H", 0.6667, 0.1667, 0.353], ["H", 0.8333, 0.5, 0.353], ["H", 0.0, 0.8333, 0.353], ["H", 1.0, 0.3333, 0.353], ["Ga", 0.9872, 0.4916, 0.0024], ["Ga", 0.1693, 0.8327, 0.0004], ["Ga", 0.0011, 0.999, 0.0009], ["Ga", 0.167, 0.3278, 0.0009], ["Ga", 0.3324, 0.6608, 0.0005], ["Ga", 0.3385, 0.1688, 0.9989], ["Ga", 0.5111, 0.492, 0.0009], ["Ga", 0.6674, 0.8375, 0.0044], ["Ga", 0.503, 0.0126, 0.9956], ["Ga", 0.6758, 0.3494, 0.0007], ["Ga", 0.8233, 0.6663, 0.996], ["Ga", 0.8369, 0.18, 0.9976], ["N", 0.1647, 0.661, 0.013], ["N", 0.3361, 0.9992, 0.0133], ["N", 0.1694, 0.1633, 0.0145], ["N", 0.3385, 0.495, 0.0129], ["N", 0.4983, 0.8391, 0.0114], ["N", 0.4975, 0.3257, 0.0175], ["N", 0.664, 0.6712, 0.0148], ["N", 0.8339, 0.0042, 0.014], ["N", 0.6681, 0.172, 0.0124], ["N", 0.8381, 0.5142, 0.0166], ["N", 0.9989, 0.8305, 0.0123], ["N", 0.0046, 0.3335, 0.0153], ["Ga", 0.1656, 0.6657, 0.0568], ["Ga", 0.3347, 0.0013, 0.0564], ["Ga", 0.1682, 0.1664, 0.0571], ["Ga", 0.3342, 0.4982, 0.0567], ["Ga", 0.499, 0.8352, 0.0567], ["Ga", 0.4993, 0.3319, 0.0584], ["Ga", 0.6671, 0.6661, 0.0576], ["Ga", 0.8345, 0.0018, 0.0573], ["Ga", 0.6666, 0.1674, 0.0561], ["Ga", 0.8333, 0.5021, 0.0581], ["Ga", 0.9988, 0.8316, 0.0561], ["Ga", 0.0003, 0.3327, 0.0577], ["N", 0.0, 0.5, 0.0714], ["N", 0.1667, 0.8333, 0.0714], ["N", 0.0, 0.0, 0.0714], ["N", 0.1667, 0.3333, 0.0714], ["N", 0.3333, 0.6667, 0.0714], ["N", 0.3333, 0.1667, 0.0714], ["N", 0.5, 0.5, 0.0714], ["N", 0.6667, 0.8333, 0.0714], ["N", 0.5, 0.0, 0.0714], ["N", 0.6667, 0.3333, 0.0714], ["N", 0.8333, 0.6667, 0.0714], ["N", 0.8333, 0.1667, 0.0714], ["Ga", 0.0, 0.5, 0.1145], ["Ga", 0.1667, 0.8333, 0.1145], ["Ga", 0.0, 0.0, 0.1145], ["Ga", 0.1667, 0.3333, 0.1145], ["Ga", 0.3333, 0.6667, 0.1145], ["Ga", 0.3333, 0.1667, 0.1145], ["Ga", 0.5, 0.5, 0.1145], ["Ga", 0.6667, 0.8333, 0.1145], ["Ga", 0.5, 0.0, 0.1145], ["Ga", 0.6667, 0.3333, 0.1145], ["Ga", 0.8333, 0.6667, 0.1145], ["Ga", 0.8333, 0.1667, 0.1145], ["N", 0.1667, 0.6667, 0.1287], ["N", 0.3333, 1.0, 0.1287], ["N", 0.1667, 0.1667, 0.1287], ["N", 0.3333, 0.5, 0.1287], ["N", 0.5, 0.8333, 0.1287], ["N", 0.5, 0.3333, 0.1287], ["N", 0.6667, 0.6667, 0.1287], ["N", 0.8333, 1.0, 0.1287], ["N", 0.6667, 0.1667, 0.1287], ["N", 0.8333, 0.5, 0.1287], ["N", 0.0, 0.8333, 0.1287], ["N", 1.0, 0.3333, 0.1287], ["Ga", 0.1667, 0.6667, 0.1718], ["Ga", 0.3333, 1.0, 0.1718], ["Ga", 0.1667, 0.1667, 0.1718], ["Ga", 0.3333, 0.5, 0.1718], ["Ga", 0.5, 0.8333, 0.1718], ["Ga", 0.5, 0.3333, 0.1718], ["Ga", 0.6667, 0.6667, 0.1718], ["Ga", 0.8333, 1.0, 0.1718], ["Ga", 0.6667, 0.1667, 0.1718], ["Ga", 0.8333, 0.5, 0.1718], ["Ga", 0.0, 0.8333, 0.1718], ["Ga", 1.0, 0.3333, 0.1718], ["N", 0.0, 0.5, 0.1859], ["N", 0.1667, 0.8333, 0.1859], ["N", 0.0, 0.0, 0.1859], ["N", 0.1667, 0.3333, 0.1859], ["N", 0.3333, 0.6667, 0.1859], ["N", 0.3333, 0.1667, 0.1859], ["N", 0.5, 0.5, 0.1859], ["N", 0.6667, 0.8333, 0.1859], ["N", 0.5, 0.0, 0.1859], ["N", 0.6667, 0.3333, 0.1859], ["N", 0.8333, 0.6667, 0.1859], ["N", 0.8333, 0.1667, 0.1859], ["Ga", 0.0, 0.5, 0.2291], ["Ga", 0.1667, 0.8333, 0.2291], ["Ga", 0.0, 0.0, 0.2291], ["Ga", 0.1667, 0.3333, 0.2291], ["Ga", 0.3333, 0.6667, 0.2291], ["Ga", 0.3333, 0.1667, 0.2291], ["Ga", 0.5, 0.5, 0.2291], ["Ga", 0.6667, 0.8333, 0.2291], ["Ga", 0.5, 0.0, 0.2291], ["Ga", 0.6667, 0.3333, 0.2291], ["Ga", 0.8333, 0.6667, 0.2291], ["Ga", 0.8333, 0.1667, 0.2291], ["N", 0.1667, 0.6667, 0.2432], ["N", 0.3333, 1.0, 0.2432], ["N", 0.1667, 0.1667, 0.2432], ["N", 0.3333, 0.5, 0.2432], ["N", 0.5, 0.8333, 0.2432], ["N", 0.5, 0.3333, 0.2432], ["N", 0.6667, 0.6667, 0.2432], ["N", 0.8333, 1.0, 0.2432], ["N", 0.6667, 0.1667, 0.2432], ["N", 0.8333, 0.5, 0.2432], ["N", 0.0, 0.8333, 0.2432], ["N", 1.0, 0.3333, 0.2432], ["H", 0.3333, 1.0, 0.2657], ["H", 0.1667, 0.1667, 0.2657], ["H", 0.3333, 0.5, 0.2657], ["H", 0.5, 0.8333, 0.2657], ["H", 0.6667, 0.6667, 0.2657], ["H", 0.6667, 0.1667, 0.2657], ["H", 0.8333, 0.5, 0.2657], ["H", 0.0, 0.8333, 0.2657], ["H", 1.0, 0.3333, 0.2657], ["Al", 0.7102, 0.2264, 0.7773], ["Al", 0.5995, 0.6065, 0.7759], ["Al", 0.8485, 0.0427, 0.8931], ["O", 0.4086, 0.4875, 0.8503], ["O", 0.7629, 0.9858, 0.7082], ["O", 0.8916, 0.3119, 0.7108], ["O", 0.5063, 0.4813, 0.7492], ["O", 0.6933, 0.3522, 0.7571], ["O", 0.65, 0.7824, 0.7567], ["O", 0.9468, 0.2931, 0.8712], ["O", 0.1212, 0.2816, 0.9611], ["O", 0.4968, 0.9622, 0.6619], ["O", 0.6094, 0.4899, 0.8044], ["Al", 0.5415, 0.3402, 0.6765], ["Al", 0.9705, 0.9232, 0.7867], ["Al", 0.4874, 0.1909, 0.9343], ["Al", 0.8135, 0.855, 0.852], ["O", 0.5363, 0.6855, 0.8029], ["O", 0.9874, 0.5323, 0.7589], ["O", 0.1383, 0.758, 0.8429], ["P", 0.1017, 0.8741, 0.8411], ["O", 0.1756, 0.5755, 0.7084], ["Al", 0.6289, 0.8071, 0.7187], ["O", 0.3775, 0.7282, 0.8506], ["Al", 0.7257, 0.4559, 0.891], ["O", 0.0014, 0.6239, 0.9517], ["O", 0.0358, 0.2822, 0.8108], ["O", 0.5053, 0.6507, 0.6962], ["Al", 0.5091, 0.6641, 0.8413], ["O", 0.6348, 0.8333, 0.8556], ["O", 0.3835, 0.6163, 0.9082], ["O", 0.6496, 0.4725, 0.9758], ["O", 0.7964, 0.718, 0.957], ["O", 0.6832, 0.3182, 0.6585], ["Al", 0.932, 0.4516, 0.939], ["Al", 0.8244, 0.9936, 0.6725], ["P", 0.4953, 0.9801, 0.6961], ["O", 0.9942, 0.044, 0.6597], ["O", 0.8432, 0.3607, 0.7989], ["O", 0.212, 0.8537, 0.96], ["O", 0.7043, 0.4417, 0.8529], ["Al", 0.6663, 0.86, 0.7917], ["O", 0.5559, 0.8124, 0.9432], ["O", 0.9949, 0.1455, 0.9154], ["O", 0.8978, 0.0494, 0.8557], ["O", 0.3811, 0.1742, 0.6589], ["Al", 0.5529, 0.9248, 0.868], ["O", 0.0414, 0.8291, 0.9205], ["O", 0.6977, 0.83, 0.6564], ["O", 0.2757, 0.386, 0.7048], ["O", 0.7629, 0.7512, 0.7067], ["Al", 0.2513, 0.7177, 0.8233], ["Al", 0.1332, 0.2159, 0.6862], ["O", 0.5005, 0.8673, 0.7139], ["O", 0.7621, 0.1192, 0.7609], ["O", 0.1693, 0.5678, 0.8053], ["O", 0.1835, 0.8494, 0.6615], ["O", 0.7529, 0.6107, 0.9071], ["O", 0.8091, 0.1427, 0.6586], ["O", 0.5392, 0.1341, 0.7939], ["O", 0.8178, 0.8707, 0.8077], ["O", 0.0141, 0.0868, 0.7737], ["Al", 0.6323, 0.4346, 0.7344], ["O", 0.2847, 0.6488, 0.6606], ["O", 0.359, 0.9743, 0.7052], ["O", 0.0046, 0.0181, 0.9599], ["O", 0.7737, 0.6081, 0.7554], ["O", 0.8872, 0.4542, 0.8987], ["O", 0.9907, 0.6859, 0.704], ["Al", 0.5539, 0.9587, 0.9254], ["Al", 0.0414, 0.4555, 0.7324], ["P", 0.497, 0.0022, 0.811], ["O", 0.534, 0.0611, 0.9532], ["O", 0.6861, 0.0375, 0.8971], ["Al", 0.0931, 0.0748, 0.7379], ["O", 0.4476, 0.123, 0.8996], ["P", 0.0145, 0.4259, 0.8892], ["O", 0.3212, 0.628, 0.9603], ["O", 0.8581, 0.6052, 0.8123], ["O", 0.2423, 0.223, 0.7539], ["O", 0.8571, 0.3697, 0.9713], ["O", 0.7112, 0.4809, 0.6988], ["O", 0.1843, 0.7164, 0.9134], ["O", 0.9985, 0.8866, 0.7483], ["O", 0.0878, 0.3672, 0.759], ["O", 0.6164, 0.1283, 0.7031], ["O", 0.4122, 0.2655, 0.8479], ["Al", 0.0198, 0.2204, 0.8457], ["O", 0.6243, 0.3679, 0.923], ["O", 0.0953, 0.9144, 0.8088], ["Al", 0.8893, 0.7346, 0.7282], ["P", 0.1144, 0.7609, 0.9356], ["O", 0.2932, 0.3236, 0.8071], ["Al", 0.3159, 0.5538, 0.6907], ["Al", 0.1433, 0.6768, 0.6806], ["O", 0.4326, 0.8683, 0.8972], ["Al", 0.6555, 0.5398, 0.9408], ["O", 0.8061, 0.6596, 0.6555], ["Al", 0.8654, 0.7836, 0.9209], ["Al", 0.865, 0.5743, 0.6783], ["Al", 0.8359, 0.5034, 0.7777], ["Al", 0.0263, 0.4235, 0.7918], ["O", 0.3568, 0.879, 0.803], ["O", 0.6973, 0.6587, 0.8459], ["O", 0.8556, 0.1304, 0.959], ["O", 0.3838, 0.2038, 0.9606], ["Al", 0.8583, 0.1443, 0.7298], ["O", 0.2184, 0.9996, 0.8571], ["O", 0.4964, 0.034, 0.8457], ["P", 0.4411, 0.6549, 0.9393], ["O", 0.0138, 0.1565, 0.7164], ["O", 0.0502, 0.4119, 0.9213], ["P", 0.3251, 0.335, 0.84], ["P", 0.9979, 0.1473, 0.9488], ["Al", 0.2665, 0.0203, 0.6812], ["Al", 0.296, 0.693, 0.8883], ["O", 0.5057, 0.5642, 0.9484], ["O", 0.1808, 0.0878, 0.7015], ["Al", 0.7627, 0.2428, 0.6821], ["O", 0.5344, 0.4842, 0.6578], ["O", 0.6146, 0.9679, 0.809], ["Al", 0.6561, 0.6598, 0.6753], ["O", 0.137, 0.5401, 0.8732], ["O", 0.8178, 0.8735, 0.8973], ["O", 0.158, 0.334, 0.6581], ["O", 0.4785, 0.3008, 0.7128], ["O", 0.9629, 0.8302, 0.8559], ["Al", 0.3641, 0.3441, 0.7308], ["P", 0.7198, 0.5494, 0.829], ["Al", 0.1434, 0.2634, 0.782], ["O", 0.9898, 0.5448, 0.6591], ["O", 0.1874, 0.263, 0.8577], ["Al", 0.3915, 0.1135, 0.8647]]}, "definitions": "The barrier for holes is the channel's valence edge less the insulator's, and that for electrons is the insulator's conduction edge less the channel's. By our own rule, the glass's valence edge passes over one filled level for every 20 anions, which in oxides usually puts it 0.2 to 0.7 eV under the highest, and with nitrogen can put it further. Its conduction edge passes over up to as many empty levels that are spread over fewer than ten atoms.", "run_times": ["r²SCAN and HSE06 on the channel's crystal (4 atoms): 11 s on 16 vCPUs (Intel Xeon).", "melt, quench and vibrations of the glass with PET-MAD, 6 runs (119 atoms): 1,137 to 1,260 s each on 4 vCPUs (Intel Xeon).", "r²SCAN relaxation of the glass in the DFT code, 6 runs (119 atoms): 108 to 383 s each on 16 vCPUs (AMD EPYC, Intel Xeon).", "levels of the glass in the DFT code, once with HSE06 and twice with dielectric-dependent PBE0, 6 runs (119 atoms): 293 to 445 s each on 16 vCPUs (AMD EPYC).", "melt and quench of the insulator on the channel with PET-MAD, 10 runs (301 atoms): 725 to 1,901 s each on 16 vCPUs (AMD EPYC, Intel Xeon).", "r²SCAN relaxation of the stack in the DFT code, 10 runs (391 atoms): 341 to 1,658 s each on 16 vCPUs (AMD EPYC, Intel Xeon)."]}